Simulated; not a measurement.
{"formula": "MgNiP4O12", "space_group": "C2/c", "property": "Bader charges", "method": {"name": "r²SCAN+U (U = 2.4 eV on Ni), with Bader's analysis of the density", "program": "our DFT code", "known_error": "In our tests on over 100 crystals, our DFT code's and VASP's mean charges of an element differed by 0.01 e in the median, and by about 0.3 e at most, in perchlorates, where our DFT code's match a calculation with all the electrons."}, "notes": ["Sites are numbered by element in the order of the structure's list, and are given only where an element's atoms differ by 0.05 e or more.", "A Bader charge is not an oxidation state: in a salt it's usually smaller, and in an alloy it also counts how the atoms share the space.", "Our own script averages the atoms' charges, and gives any maximum of the density on a bond between two like atoms of a non-metal or metalloid to those atoms.", "The remaining notes are on the crystal's structure and ground state.", "In our tests on oxides of divalent Mn or Ni, the gap in r²SCAN with a U was mostly too narrow, by up to 1.8 eV.", "r²SCAN+U can choose the wrong magnetic order, or give one to a crystal that really has none."], "structure": {"cell": {"a": 11.687, "b": 8.248, "c": 9.934, "beta": 118.73}, "sites": [["Mg", "4e", 0, 0.554, 0.25], ["Ni", "4c", 0.25, 0.25, 0], ["P", "8f", 0.0093, 0.2382, 0.4774], ["P", "8f", 0.197, 0.0091, 0.6973], ["O", "8f", 0.0293, 0.3811, 0.4035], ["O", "8f", 0.049, 0.2581, 0.9169], ["O", "8f", 0.0745, 0.1064, 0.1507], ["O", "8f", 0.1458, 0.1469, 0.5682], ["O", "8f", 0.2009, 0.4175, 0.8233], ["O", "8f", 0.2341, 0.076, 0.8499]], "relaxed_in": "r²SCAN+U (U = 2.4 eV on Ni)", "starting_structure": "a calculated one from the Materials Project"}, "values": {"mean_charges_e": {"Mg": 1.8, "Ni": 1.46, "P": 3.89, "O": -1.57}, "charges_of_unlike_sites_e": {"O1": -1.57, "O2": -1.55, "O3": -1.61, "O4": -1.6, "O5": -1.55, "O6": -1.52}, "mean_basin_volumes_Å3": {"Mg": 4.7, "Ni": 8.7, "P": 2.8, "O": 15.4}}, "ground_state": {"method": "r²SCAN+U", "program": "our DFT code", "energy_above_hull_meV_per_atom": 0, "magnetic_order": "antiferromagnetic"}, "run_times": {"this_property": ["Our DFT code, r²SCAN+U single point with Bader charges (36 atoms, 100 k-points, spin-polarised): 1.8 min on 16 vCPUs (AMD EPYC)."]}}